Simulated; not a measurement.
{"formula": "VPd2Au5", "space_group": "Pbam", "property": "orbital make-up of the electronic states", "method": {"name": "r²SCAN, with Löwdin's projections of the states", "program": "our DFT code", "known_error": "In our tests on 61 crystals, our DFT code and VASP agreed within 0.05 eV on a centre and 1 point on a share nine times in ten, but another choice of orbitals often changes a share by 10 to 60% of itself, and typically moves a centre by 0.1 eV, or by 0.3 for an early metal's d and 0.7 for a metal's p."}, "notes": ["Our DFT code projects the states on free atoms' orbitals, made orthogonal by Löwdin's method, and our own script averages over energy, so counts and shares are approximate.", "A shell's centre is the mean energy of the middle 80% of its filled states, over all its element's atoms, and its marks are the means around their 10% and 90% points. Its count includes its share of the bonds, so a formally empty shell has one too.", "Energies are from the Fermi level, and states are counted down to −12 eV, or −17 for V 3d. A shell may have gaps between its marks, so its centre is a mean and needn't be a level. Weight in a distant band can pull a mark far out, and the centre too.", "Densities of states are of both spins, and are converged to about 5%, except beside narrow peaks and in dips. Those at the Fermi level are averaged over about 0.1 eV, so beside a steep edge they take in its tail.", "The rest of the states lies in shells that aren't named, such as most elements' outer s, or in no orbital, as between the atoms. Most metals' empty p shells aren't projected on, so their neighbours' counts and shares take in part of that weight.", "These states are calculated without spin–orbit coupling, which would split Au 5d.", "The remaining notes are on the crystal's structure and ground state.", "r²SCAN can give a metal moments that are too large, or that the real one lacks, and can choose the wrong order."], "values": {"filled_shells": {"V 3d": {"electrons_per_atom": 3.7, "centre_eV": -1.71, "lower_mark_eV": -5.0, "upper_mark_eV": -0.3}, "Pd 4d": {"electrons_per_atom": 9.4, "centre_eV": -2.54, "lower_mark_eV": -5.2, "upper_mark_eV": -1.2}, "Au 5d": {"electrons_per_atom": 9.7, "centre_eV": -4.43, "lower_mark_eV": -6.2, "upper_mark_eV": -2.1}}, "states_at_the_fermi_level_per_eV_per_atom": 0.33, "mean_states_per_eV_per_atom_in_ranges_from_the_fermi_level": {"−1.5 to 0 eV": 0.73, "−0.3 to 0 eV": 0.44, "0 to 0.3 eV": 0.32, "0 to 1.5 eV": 0.45}, "shares_at_the_fermi_level_percent": {"V 3d": 34, "Pd 4d": 16, "Au 5d": 15, "the rest": 35}, "states_at_the_fermi_level_per_eV_per_atom_of_its_element": {"V 3d": 0.89, "Pd 4d": 0.21, "Au 5d": 0.081}}, "structure": {"cell": {"a": 5.707, "b": 11.459, "c": 4.045}, "sites": [["V", "2a", 0, 0, 0], ["Pd", "4h", 0.2513, 0.1216, 0.5], ["Au", "2c", 0, 0.5, 0], ["Au", "4g", 0.0085, 0.2446, 0], ["Au", "4h", 0.2425, 0.8778, 0.5]], "relaxed_in": "r²SCAN", "starting_structure": "a calculated one from the Alexandria database"}, "ground_state": {"method": "r²SCAN", "program": "our DFT code", "energy_above_hull_meV_per_atom": 0, "magnetic_order": "antiferromagnetic"}, "notes_on_the_results": {"notes": ["Within 1.5 eV of the Fermi level the density of states, per eV and atom and averaged over about 0.1 eV, is highest (1.47) at the lower end of that range. Within 1.5 eV of the Fermi level it is lowest (0.32) at +0.25 eV."]}, "run_times": {"this_property": ["Our DFT code, r²SCAN single point with density of states (32 atoms, 90 k-points, 576-point k-mesh for the density of states, spin-polarised): 5.7 min on 16 vCPUs (Intel Xeon)."]}}